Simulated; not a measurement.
{"formula": "CaMnO3", "space_group": "Imma", "property": "refractive index and optical absorption", "method": {"name": "r²SCAN+U by independent particles, moved to HSE06's gap, without excitons, local fields, phonons or spin–orbit coupling", "program": "dft", "known_error": "We have no test on magnets, and in our tests on 54 other crystals with direct gaps over 1.2 eV, it missed the refractive index measured below the gap by 3% on average."}, "notes": ["In a magnet one shift for all transitions is crude, and those within an ion's own shell, which colour many such crystals, are missing.", "The onsets share the error of HSE06's gap. In our tests on 44 magnetic insulators of 3d metals, HSE06 missed the measured gap, mostly an edge of absorption, by 0.7 eV on average, and was usually too wide.", "The remaining notes are on the crystal's structure and ground state.", "In our tests on oxides, the gap in r²SCAN with a U missed measured ones by 0.5 eV on average, and was about as often too wide as too narrow.", "r²SCAN+U can choose the wrong magnetic order, or give one to a crystal that really has none."], "caution": "The crystal's structure or ground state is in some doubt; see the notes after the results.", "values": {"refractive_index_at_long_wavelengths": 2.57, "electronic_permittivity": 6.61, "refractive_index_at_589_nm": 2.88, "refractive_index_at_589_nm_by_polarisation": {"along a": 2.85, "along b": 2.9, "along c": 2.9}, "birefringence_at_long_wavelengths": 0.03, "birefringence_at_589_nm": 0.056, "abbe_number": null, "onset_of_direct_absorption_at_1_per_μm_eV": 2.65, "onset_above_band_gap_eV": 0.32, "onset_of_direct_absorption_at_10_per_μm_eV": 2.75, "direct_absorption_at_589_nm_per_μm": 0, "efficiency_of_an_ideal_solar_cell_0.5_μm_thick_by_direct_absorption_percent": 8.7}, "structure": {"cell": {"a": 5.251, "b": 7.394, "c": 5.31}, "sites": [["Ca", "4e", 0, 0.25, 0.4921], ["Mn", "4a", 0, 0, 0], ["O", "4e", 0, 0.25, 0.9245], ["O", "8g", 0.25, 0.0414, 0.25]], "relaxed_in": "r²SCAN+U (U = 1.7 eV on Mn)", "starting_structure": "a calculated one from the Open Quantum Materials Database"}, "ground_state": {"method": "r²SCAN+U", "program": "dft", "energy_above_hull_meV_per_atom": 22, "magnetic_order": "antiferromagnetic"}, "notes_on_the_results": {"notes": ["Every transition is moved up by 1.06 eV, which makes the least direct gap 2.39 eV, as in HSE06. The band gap in HSE06 is 2.34 eV, and without phonons nothing is absorbed between the two.", "The transition across r²SCAN+U's least direct gap, at Γ, is forbidden or nearly so: its Kane energy 2|p|²/m is under 0.01 eV. The first transition at that point whose mean Kane energy is 1 eV or more lies 0.34 eV higher.", "The polarisations' onsets lie close together: their spread, from where one reaches 1 per μm to where all do, is 0.01 eV.", "Up to 9 eV, the mean ε₂, smoothed by 0.1 eV, has peaks of 8.4 at 3.3 eV and 7.9 at 5.2 eV.", "The mean index rises by 0.4519 from 656 to 486 nm, for an Abbe number of 4.2, which doesn't count, since the crystal absorbs at or near those wavelengths.", "Sunlight (AM1.5G) offers 8.4 mA/cm² above the band gap of 2.34 eV, of which a film 500 nm thick on a mirror, with no reflection at its front, absorbs 4.7 by direct transitions. With only the radiative loss of a perfect absorber with that gap, a film's efficiency would be 8.7%.", "The remaining notes are on the crystal's structure and ground state.", "The crystal's relaxation began in space group C2/c with 20 atoms in the primitive cell, and ended within 0.03 Å of the higher symmetry of space group Imma.", "Another structure of this formula, one from the Materials Project in space group Pnma, lies 9 meV per atom below the crystal."]}, "run_times": {"this_property": ["HSE06 single point with band energies (10 atoms, 4×4×4 k-mesh, bands at 2 k-points, spin-polarised): 10 s on 16 vCPUs (AMD EPYC).", "r²SCAN+U single point with independent-particle optics (10 atoms, 7×7×7 k-mesh, 89 bands, k·p interpolation between the k-points, spin-polarised): 22 s on 16 vCPUs (AMD EPYC).", "r²SCAN+U single point with independent-particle optics (10 atoms, 7×7×7 k-mesh, 1 k-point for the optics, 33 empty bands, spin-polarised): 16 s on 16 vCPUs (AMD EPYC).", "Together these used 13 vCPU-minutes."]}}